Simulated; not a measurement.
{"formula": "MgSiN2", "space_group": "Pna2_1", "property": "a calculation that gave no result", "of": {"calculation": "a search for hops in a learned potential", "settings": {"ion": "Mg", "by": "interstitial"}}, "method": {"name": "a search for hops in a learned potential, for the crystal as relaxed in r²SCAN", "program": "UPET 0.3.1, and the DFT code"}, "notes": ["The remaining notes are on the crystal's structure and ground state.", "The gap in r²SCAN is typically 20 to 30% too narrow, by our tests."], "caution": "The crystal's structure or ground state is in some doubt; see the notes after the results.", "structure": {"cell": {"a": 5.272, "b": 6.453, "c": 4.985}, "sites": [["Mg", "4a", 0.0846, 0.1228, 0], ["Si", "4a", 0.0701, 0.6254, 0.0124], ["N", "4a", 0.0484, 0.5953, 0.3594], ["N", "4a", 0.1094, 0.1557, 0.4229]], "relaxed_in": "r²SCAN", "starting_structure": "a calculated one from the Materials Project"}, "ground_state": {"method": "r²SCAN", "program": "dft", "energy_above_hull_meV_per_atom": 0, "magnetic_order": "none"}, "notes_on_the_results": {"notes": ["No barrier is given for interstitial Mg, since the search in the learned potential failed to reach the saddle of a hop that may decide the barrier, and a second search, in PET-OMat, gave no sound path either. So DFT had no sound path to calculate. The search ran in the learned potential PET-MAD, in a supercell of 64 atoms that repeats every 9.7 Å, with the crystal's lattice held. The interstitial and its saddles were then relaxed again in a cell of 256 atoms (14.5 Å), whose energies are given. The potential has no notion of charge. The interstitial can rest in several forms. Form A is at (0.29, 0.36, 0.17), with 6 N at 2.02 to 2.35 Å and 3 Si at 2.37 to 2.62 Å. Form B, which is 0.53 eV higher, is at (0.19, 0.90, 0.21), with 4 N at 1.96 to 2.16 Å and 3 Si at 2.30 to 2.51 Å. Energies are counted from the interstitial's lowest form. The interstitial's lowest hops are one from form A to form A, in which 2 atoms move together, by 2.04 and 1.78 Å, with its saddle at 0.69 eV; one from form A to form A, in which 2 atoms move together, by 2.47 and 1.78 Å, at 0.80 eV; one from form B to form B, in which 2 atoms move together, by 2.06 and 1.84 Å, at 0.84 eV; one from form A to form B, in which 2 atoms move together, by 2.06 and 2.04 Å, at 0.89 eV; one from form A to form B, in which 2 atoms move together, by 1.84 and 1.78 Å, at 1.09 eV. Of 21 candidate hops, 12 were followed to a saddle, and 6 of those proved to be several hops in a row. As the potential relaxes them, without DFT, the hops that it followed to a saddle cross the crystal along a at 0.69 eV, which is at best an upper limit. That figure doesn't count as a value. Halfway along, and roughly relaxed by the potential in the smaller cell, 2 hops whose saddles weren't reached lie at 0.10 eV (though its saddle is probably over 0.47) and 1.57 eV. The search broke down there, so that is no result. Their bands had their highest images at 34.16 eV and 34.95 eV when given up, which is no result either. The search was then repeated with PET-OMat as the potential. As the potential relaxes them, without DFT, the hops that it followed to a saddle cross the crystal along a at 0.64 eV, which is at best an upper limit. That figure doesn't count as a value. Halfway along, and roughly relaxed by the potential in the smaller cell, 2 hops whose saddles weren't reached lie at 0.06 eV (though its saddle is probably over 0.50) and 0.20 eV (though its saddle is probably over 0.50). The search broke down there, so that is no result. Their bands had their highest images at 4.79 eV and 15.82 eV when given up, which is no result either. Every barrier, place, length and energy here, but the perfect crystal's, comes from structures that the learned potential relaxed and DFT didn't. Fixed settings of the search for hops, unless a run says otherwise: BFGS relaxes the defect's forms to 0.015 eV/Å or for 150 steps, whichever comes first. A band starts with 5 to 9 images between its ends, and has springs of 1 eV/Å² and the improved tangent. FIRE moves it to 0.3 eV/Å or for 25 steps, and then, with its top image climbing and looser limits for the others, to 0.04 eV/Å or for 80 steps. A band that passes a resting place is split there. A top image that hasn't settled is then moved on its own, by BFGS. A hop is given up if its ends relax to other places, if over 0.12 eV/Å is left on its top image, or if an atom jumps over 2.2 Å between images. In a larger cell BFGS relaxes each form and saddle to 0.01 eV/Å or for 110 steps, with a saddle kept from moving along its band. Any band still running 120 minutes into the search is stopped, and so is any relaxation at 180 minutes. Within one search, any second potential only recalculates the energies, with no atom moved, and its figures aren't given here.", "The remaining notes are on the crystal's structure and ground state.", "Learned potentials relaxed some other structures of this formula and put them higher, and DFT didn't calculate them, so one may still be lower."]}, "run_times": {"this_calculation": ["The learned potential PET-MAD, relaxations and nudged elastic bands for an interstitial's hops (65 atoms, at least 12 paths, minima and saddles relaxed again with 257 atoms): 23 min on 16 vCPUs (AMD EPYC).", "The learned potential PET-OMat, relaxations and nudged elastic bands for an interstitial's hops (65 atoms, at least 13 paths, minima and saddles relaxed again with 257 atoms): 18 min on 16 vCPUs (Intel Xeon).", "Together these used 11 vCPU-hours."]}}